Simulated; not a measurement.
{"formula": "Rb3TeF7", "space_group": "P4/mbm", "property": "Bader charges", "method": {"name": "r²SCAN, with Bader's analysis of the density", "program": "our DFT code", "known_error": "In our tests on over 100 crystals, our DFT code's and VASP's mean charges of an element differed by 0.01 e in the median, and by about 0.3 e at most, in perchlorates, where our DFT code's match a calculation with all the electrons."}, "notes": ["Sites are numbered by element in the order of the structure's list, and are given only where an element's atoms differ by 0.05 e or more.", "A Bader charge is not an oxidation state: in a salt it's usually smaller, and in an alloy it also counts how the atoms share the space.", "Our own script averages the atoms' charges, and gives any maximum of the density on a bond between two like atoms of a non-metal or metalloid to those atoms.", "The values leave out spin–orbit coupling.", "The remaining notes are on the crystal's structure and ground state.", "The gap of a halide in r²SCAN is typically 25 to 35% too narrow, by our tests.", "With spin–orbit coupling a gap in r²SCAN is usually too narrow, so it needn't be nearer the real one than the gap without."], "structure": {"cell": {"a": 8.278, "c": 6.222}, "sites": [["Rb", "2a", 0, 0, 0], ["Rb", "4h", 0.189, 0.689, 0.5], ["Te", "2d", 0, 0.5, 0], ["F", "2b", 0, 0, 0.5], ["F", "4g", 0.1773, 0.6773, 0], ["F", "8k", 0.382, 0.882, 0.2483]], "relaxed_in": "r²SCAN", "starting_structure": "a calculated one from the Alexandria database"}, "values": {"mean_charges_e": {"Rb": 0.91, "Te": 2.72, "F": -0.78}, "charges_of_unlike_sites_e": {"F1": -0.89, "F2": -0.76, "F3": -0.76}, "mean_basin_volumes_Å3": {"Rb": 26.8, "Te": 13.0, "F": 17.1}}, "ground_state": {"method": "r²SCAN", "program": "our DFT code", "energy_above_hull_meV_per_atom": 57, "magnetic_order": "none"}, "run_times": {"this_property": ["Our DFT code, r²SCAN single point with Bader charges (22 atoms, 96 k-points): 68 s on 4 vCPUs (Intel Xeon)."]}}